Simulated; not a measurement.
{"formula": "CaCr2Al20", "space_group": "Fd-3m", "property": "orbital make-up of the electronic states", "method": {"name": "r²SCAN, with Löwdin's projections of the states", "program": "our DFT code", "known_error": "In our tests on 61 crystals, our DFT code and VASP agreed within 0.05 eV on a centre and 1 point on a share nine times in ten, but another choice of orbitals often changes a share by 10 to 60% of itself, and typically moves a centre by 0.1 eV, or by 0.3 for an early metal's d and 0.7 for a metal's p."}, "notes": ["Our DFT code projects the states on free atoms' orbitals, made orthogonal by Löwdin's method, and our own script averages over energy, so counts and shares are approximate.", "A shell's centre is the mean energy of the middle 80% of its filled states, over all its element's atoms, and its marks are the means around their 10% and 90% points. Its count includes its share of the bonds, so a formally empty shell has one too.", "Energies are from the Fermi level, and states are counted down to −17 eV. A shell may have gaps between its marks, so its centre is a mean and needn't be a level. Weight in a distant band can pull a mark far out, and the centre too.", "Densities of states are of both spins, and are converged to about 5%, except beside narrow peaks and in dips. Those at the Fermi level are averaged over about 0.1 eV, so beside a steep edge they take in its tail.", "The rest of the states lies in shells that aren't named, such as most elements' outer s, or in no orbital, as between the atoms. Most metals' empty p shells aren't projected on, so their neighbours' counts and shares take in part of that weight.", "The empty d shell of Ca is projected on for the shares, and not for the counts.", "The d shell of Ca is wide enough to take in part of the neighbours' states, so its weight at the Fermi level can be too high.", "The remaining notes are on the crystal's structure and ground state.", "r²SCAN puts the magnetic metals Cr, Fe and Co too low in energy beside many of their compounds, so one that has been made can seem unstable, most of all where that element is among its competing phases.", "r²SCAN can give a metal moments that are too large, or that the real one lacks, and can choose the wrong order."], "structure": {"origin_choice": 2, "cell": {"a": 14.382}, "sites": [["Ca", "8a", 0.125, 0.125, 0.125], ["Cr", "16d", 0.5, 0.5, 0.5], ["Al", "16c", 0, 0, 0], ["Al", "48f", 0.4884, 0.125, 0.125], ["Al", "96g", 0.0584, 0.0584, 0.3262]], "relaxed_in": "r²SCAN", "starting_structure": "a calculated one from the Materials Project"}, "values": {"filled_shells": {"Cr 3d": {"electrons_per_atom": 5.6, "centre_eV": -2.21, "lower_mark_eV": -4.5, "upper_mark_eV": -0.5}, "Al 3p": {"electrons_per_atom": 2.1, "centre_eV": -4.32, "lower_mark_eV": -8.7, "upper_mark_eV": -1.0}}, "states_at_the_fermi_level_per_eV_per_atom": 0.34, "mean_states_per_eV_per_atom_in_ranges_from_the_fermi_level": {"−1.5 to 0 eV": 0.34, "−0.3 to 0 eV": 0.38, "0 to 0.3 eV": 0.36, "0 to 1.5 eV": 0.46}, "shares_at_the_fermi_level_percent": {"Al 3p": 46, "Cr 3d": 22, "Ca 3d": 3, "the rest": 29}, "states_at_the_fermi_level_per_eV_per_atom_of_its_element": {"Ca 3d": 0.24, "Cr 3d": 0.88, "Al 3p": 0.18}}, "ground_state": {"method": "r²SCAN", "program": "our DFT code", "energy_above_hull_meV_per_atom": 6, "magnetic_order": "ferromagnetic"}, "notes_on_the_results": {"notes": ["Within 1.5 eV of the Fermi level the density of states, per eV and atom and averaged over about 0.1 eV, is highest (0.58) at +0.95 eV. Within 1.5 eV of the Fermi level it is lowest (0.27) at −1.05 eV."]}, "run_times": {"this_property": ["Our DFT code, r²SCAN single point with density of states, 2 runs (46 atoms, 5×5×5 k-mesh, 8×8×8 k-mesh for the density of states, spin-polarised): 64 to 70 s each on 16 vCPUs (AMD EPYC).", "Of these, the runs added for the analysis of the shells (methods run: r²SCAN) used 19 vCPU-minutes.", "Of these, the runs added for the analysis of the Fermi level (methods run: r²SCAN) used 17 vCPU-minutes.", "A calculation may also rest on runs that weren't added for it."]}}